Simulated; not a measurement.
{"material": "ZnSe₀.₈₁₂₅Te₀.₁₈₇₅/Ge on Ge(110)", "family": "junctions between semiconductors of different families", "design": {"substrate": "Ge", "face": "110", "first": "ZnSe0.8125Te0.1875", "second": "Ge"}, "junction": "ZnSe₀.₈₁₂₅Te₀.₁₈₇₅/Ge on Ge(110)", "substrate": "Ge", "face": "110", "method": "VASP. Each layer is strained to the substrate's lattice and relaxed in r²SCAN+rVV10. Its band edges are HSE06's, plus the shift that spin–orbit coupling gives the valence edge in r²SCAN. A superlattice of the two, relaxed in r²SCAN, lines them up. An alloy's conduction edge is the centre of its lowest unfolded valley. Its valence edge comes from the centre of its cell's three top levels, split again by the standard three-band formula, with its parents' calculated splitting under this strain and the cell's own strength of spin–orbit coupling.", "check_against_measurements": {"summary": "Against 14 measured junctions between families, the barrier for holes missed by 0.38 eV on average and by up to 0.75. Ten have germanium or its tin alloy as one side, six of them from one laboratory, and all ten steps came out too large in size. Only two join a III–V to a II–VI, and both came out about 0.2 eV too small. The other two, with silicon and copper chloride, came out 0.6 eV too small, and silicon-rich layers were left out of these rules after that was seen. Ten were measured on (001), where the offset depends on the interface's make-up, and all were calculated on (110). Barriers for electrons missed by 0.34 on average, their changes were no better than predicting none, and the gaps weren't scored.", "properties": {"barrier for holes": {"bar": "missed, with values 0.38 eV off on average against a bar of 0.34, though its error in a change is 0.17 where predicting no change has 0.49", "least_change_taken_as_resolved": "0.65 eV"}}, "failed": {"barrier for electrons": "an error in a change of 0.34 eV, against a bar of 0.17 and 0.33 for predicting no change"}}, "limits": "The atoms are at rest and the interfaces abrupt. Each layer is taken as coherent and uniform, whether or not it could be grown so. This method's gaps are mostly too small, by up to about 0.3 eV in cubic III–V compounds, 0.5 in cubic II–VI ones and 0.9 in ZnO, so it can close a narrow gap that is really open. Real interfaces between families mix and dope each other, which is left out. Against the centre of the top levels in cells of 256 atoms, in r²SCAN without spin–orbit coupling, an alloy's valence edge was mostly within 0.04 eV, but up to 0.12 too low in alloys of very unlike anions, whose highest, partly localised level lay up to 0.18 above it. The small cell also mixes the valleys, so the conduction edge can lie 0.3 eV above the cell's lowest level, and is then uncertain by about 0.1.", "definition": "A barrier is the step in energy that a carrier meets in passing from the first layer into the second, as the mean of the superlattice's two interfaces. For electrons it is the second layer's conduction edge less the first's, and for holes the first layer's valence edge less the second's.", "barriers_eV": {"HSE06": {"electrons": -0.14, "holes": -1.215}, "HSE06 with spin–orbit coupling": {"electrons": -0.14, "holes": -1.164}}, "alignment_as_calculated": "of type I, with both carriers in the second layer, though its smaller barrier is near enough to zero for the method's error to change the type", "first_layer": {"material": "ZnSe0.8125Te0.1875", "cell": "one special quasirandom structure of 32 atoms", "unstrained_a_by_Vegards_law_A": 5.73, "mean_strain_in_plane_percent": -1.4, "strain_along_growth_axis_percent": 1.11, "mean_tensile_stress_in_plane_GPa": -1.7, "mean_bond_lengths_A": {"Zn–Se": 2.443, "Zn–Te": 2.58}, "band_gap_eV": {"HSE06": 2.167, "HSE06 with spin–orbit coupling": 2.02}, "HSE06_valleys_above_conduction_edge_eV": {"Γ": [0.0], "L": [1.19, 1.19, 0.96, 0.96], "X": [1.27, 1.27, 1.1], "Δ": [1.38, 1.38, 1.21]}, "splitting_of_top_two_valence_bands_from_its_parents_under_this_strain_eV": 0.094, "small_cells_own_highest_level_above_the_valence_edge_eV": 0.115, "structure_before_relaxing": {"cell_A": [[7.99, 0.0, 0.0], [0.0, 11.3, 0.0], [0.0, 0.0, 8.172]], "symbols": ["Zn", "Se", "Zn", "Se", "Zn", "Se", "Zn", "Se", "Zn", "Se", "Zn", "Se", "Zn", "Se", "Zn", "Te", "Zn", "Se", "Zn", "Se", "Zn", "Se", "Zn", "Te", "Zn", "Se", "Zn", "Se", "Zn", "Se", "Zn", "Te"], "positions_A": [[0.0, 0.0, 1.022], [0.0, 1.412, 3.065], [1.998, 2.825, 3.065], [1.998, 4.238, 1.022], [0.0, 0.0, 5.108], [0.0, 1.412, 7.151], [1.998, 2.825, 7.151], [1.998, 4.238, 5.108], [0.0, 5.65, 1.022], [0.0, 7.062, 3.065], [1.998, 8.475, 3.065], [1.998, 9.888, 1.022], [0.0, 5.65, 5.108], [0.0, 7.062, 7.151], [1.998, 8.475, 7.151], [1.998, 9.888, 5.108], [3.995, 0.0, 1.022], [3.995, 1.412, 3.065], [5.993, 2.825, 3.065], [5.993, 4.238, 1.022], [3.995, 0.0, 5.108], [3.995, 1.412, 7.151], [5.993, 2.825, 7.151], [5.993, 4.238, 5.108], [3.995, 5.65, 1.022], [3.995, 7.062, 3.065], [5.993, 8.475, 3.065], [5.993, 9.888, 1.022], [3.995, 5.65, 5.108], [3.995, 7.062, 7.151], [5.993, 8.475, 7.151], [5.993, 9.888, 5.108]]}, "structure_after_relaxing": {"cell_A": [[7.99, 0.0, 0.0], [0.0, 11.3, 0.0], [0.0, 0.0, 8.193]], "symbols": ["Zn", "Se", "Zn", "Se", "Zn", "Se", "Zn", "Se", "Zn", "Se", "Zn", "Se", "Zn", "Se", "Zn", "Te", "Zn", "Se", "Zn", "Se", "Zn", "Se", "Zn", "Te", "Zn", "Se", "Zn", "Se", "Zn", "Se", "Zn", "Te"], "positions_A": [[0.012, -0.017, 1.024], [0.021, 1.428, 3.017], [1.998, 2.868, 3.055], [1.998, 4.225, 1.024], [0.001, 0.185, 5.121], [0.021, 1.428, 7.225], [1.998, 2.868, 7.187], [1.998, 4.223, 5.121], [0.006, 5.614, 1.024], [0.013, 7.02, 3.026], [1.998, 8.428, 2.97], [1.998, 9.876, 1.024], [0.087, 5.733, 5.121], [0.013, 7.02, 7.215], [1.998, 8.428, 7.272], [1.998, 9.873, 5.121], [3.983, -0.017, 1.024], [3.974, 1.428, 3.017], [5.993, 2.781, 2.969], [5.993, 4.23, 1.024], [3.994, 0.185, 5.121], [3.974, 1.428, 7.225], [5.993, 2.781, 7.273], [5.993, 4.218, 5.121], [3.989, 5.614, 1.024], [3.982, 7.02, 3.026], [5.993, 8.412, 2.981], [5.993, 9.877, 1.024], [3.909, 5.733, 5.121], [3.982, 7.02, 7.215], [5.993, 8.412, 7.26], [5.993, 9.875, 5.121]]}}, "second_layer": {"material": "Ge", "cell": "four atoms", "unstrained_a_by_Vegards_law_A": 5.65, "mean_strain_in_plane_percent": 0.0, "strain_along_growth_axis_percent": -0.0, "mean_tensile_stress_in_plane_GPa": -0.1, "mean_bond_lengths_A": {"Ge–Ge": 2.447}, "band_gap_eV": {"HSE06": 0.812, "HSE06 with spin–orbit coupling": 0.716}, "HSE06_valleys_above_conduction_edge_eV": {"L": [-0.0, -0.0, 0.0, 0.0], "Γ": [0.09], "Δ": [0.24, 0.24, 0.24], "X": [0.44, 0.44, 0.44]}, "r2SCAN_splitting_of_top_two_valence_bands_eV": 0.0, "structure_before_relaxing": {"cell_A": [[3.995, 0.0, 0.0], [0.0, 5.65, 0.0], [0.0, 0.0, 3.995]], "symbols": ["Ge", "Ge", "Ge", "Ge"], "positions_A": [[0.0, 0.0, 0.999], [0.0, 1.412, 2.996], [1.998, 2.825, 2.996], [1.998, 4.238, 0.999]]}, "structure_after_relaxing": {"cell_A": [[3.995, 0.0, 0.0], [0.0, 5.65, 0.0], [0.0, 0.0, 3.995]], "symbols": ["Ge", "Ge", "Ge", "Ge"], "positions_A": [[0.0, 0.0, 0.999], [0.0, 1.412, 2.996], [1.998, 2.825, 2.996], [1.998, 4.238, 0.999]]}}, "superlattice_before_relaxing": {"cell_A": [[7.99, 0.0, 0.0], [0.0, 11.3, 0.0], [0.0, 0.0, 32.367]], "symbols": ["Zn", "Se", "Zn", "Se", "Zn", "Se", "Zn", "Se", "Zn", "Se", "Zn", "Se", "Zn", "Se", "Zn", "Te", "Zn", "Se", "Zn", "Se", "Zn", "Se", "Zn", "Te", "Zn", "Se", "Zn", "Se", "Zn", "Se", "Zn", "Te", "Zn", "Se", "Zn", "Se", "Zn", "Se", "Zn", "Se", "Zn", "Se", "Zn", "Se", "Zn", "Se", "Zn", "Te", "Zn", "Se", "Zn", "Se", "Zn", "Se", "Zn", "Te", "Zn", "Se", "Zn", "Se", "Zn", "Se", "Zn", "Te", "Ge", "Ge", "Ge", "Ge", "Ge", "Ge", "Ge", "Ge", "Ge", "Ge", "Ge", "Ge", "Ge", "Ge", "Ge", "Ge", "Ge", "Ge", "Ge", "Ge", "Ge", "Ge", "Ge", "Ge", "Ge", "Ge", "Ge", "Ge", "Ge", "Ge", "Ge", "Ge", "Ge", "Ge", "Ge", "Ge", "Ge", "Ge", "Ge", "Ge", "Ge", "Ge", "Ge", "Ge", "Ge", "Ge", "Ge", "Ge", "Ge", "Ge", "Ge", "Ge", "Ge", "Ge", "Ge", "Ge", "Ge", "Ge", "Ge", "Ge", "Ge", "Ge", "Ge", "Ge"], "positions_A": [[0.012, 11.283, 1.024], [0.021, 1.428, 3.017], [1.998, 2.868, 3.055], [1.998, 4.225, 1.024], [0.001, 0.185, 5.121], [0.021, 1.428, 7.225], [1.998, 2.868, 7.187], [1.998, 4.223, 5.121], [0.006, 5.614, 1.024], [0.013, 7.02, 3.026], [1.998, 8.428, 2.97], [1.998, 9.876, 1.024], [0.087, 5.733, 5.121], [0.013, 7.02, 7.215], [1.998, 8.428, 7.272], [1.998, 9.873, 5.121], [3.983, 11.283, 1.024], [3.974, 1.428, 3.017], [5.993, 2.781, 2.969], [5.993, 4.23, 1.024], [3.994, 0.185, 5.121], [3.974, 1.428, 7.225], [5.993, 2.781, 7.273], [5.993, 4.218, 5.121], [3.989, 5.614, 1.024], [3.982, 7.02, 3.026], [5.993, 8.412, 2.981], [5.993, 9.877, 1.024], [3.909, 5.733, 5.121], [3.982, 7.02, 7.215], [5.993, 8.412, 7.26], [5.993, 9.875, 5.121], [0.012, 11.283, 9.217], [0.021, 1.428, 11.21], [1.998, 2.868, 11.248], [1.998, 4.225, 9.217], [0.001, 0.185, 13.314], [0.021, 1.428, 15.418], [1.998, 2.868, 15.38], [1.998, 4.223, 13.314], [0.006, 5.614, 9.217], [0.013, 7.02, 11.219], [1.998, 8.428, 11.163], [1.998, 9.876, 9.217], [0.087, 5.733, 13.314], [0.013, 7.02, 15.409], [1.998, 8.428, 15.465], [1.998, 9.873, 13.314], [3.983, 11.283, 9.217], [3.974, 1.428, 11.21], [5.993, 2.781, 11.162], [5.993, 4.23, 9.217], [3.994, 0.185, 13.314], [3.974, 1.428, 15.418], [5.993, 2.781, 15.466], [5.993, 4.218, 13.314], [3.989, 5.614, 9.217], [3.982, 7.02, 11.22], [5.993, 8.412, 11.174], [5.993, 9.877, 9.217], [3.909, 5.733, 13.314], [3.982, 7.02, 15.409], [5.993, 8.412, 15.454], [5.993, 9.875, 13.314], [7.99, 0.0, 17.385], [7.99, 1.412, 19.383], [1.998, 2.825, 19.383], [1.998, 4.238, 17.385], [7.99, 0.0, 21.38], [7.99, 1.412, 23.378], [1.998, 2.825, 23.378], [1.998, 4.238, 21.38], [7.99, 0.0, 25.376], [7.99, 1.412, 27.373], [1.998, 2.825, 27.373], [1.998, 4.238, 25.376], [7.99, 0.0, 29.371], [7.99, 1.412, 31.368], [1.998, 2.825, 31.368], [1.998, 4.238, 29.371], [7.99, 5.65, 17.385], [7.99, 7.062, 19.383], [1.998, 8.475, 19.383], [1.998, 9.888, 17.385], [7.99, 5.65, 21.38], [7.99, 7.062, 23.378], [1.998, 8.475, 23.378], [1.998, 9.888, 21.38], [7.99, 5.65, 25.376], [7.99, 7.062, 27.373], [1.998, 8.475, 27.373], [1.998, 9.888, 25.376], [7.99, 5.65, 29.371], [7.99, 7.062, 31.368], [1.998, 8.475, 31.368], [1.998, 9.888, 29.371], [3.995, 0.0, 17.385], [3.995, 1.412, 19.383], [5.993, 2.825, 19.383], [5.993, 4.238, 17.385], [3.995, 0.0, 21.38], [3.995, 1.412, 23.378], [5.993, 2.825, 23.378], [5.993, 4.238, 21.38], [3.995, 0.0, 25.376], [3.995, 1.412, 27.373], [5.993, 2.825, 27.373], [5.993, 4.238, 25.376], [3.995, 0.0, 29.371], [3.995, 1.412, 31.368], [5.993, 2.825, 31.368], [5.993, 4.238, 29.371], [3.995, 5.65, 17.385], [3.995, 7.062, 19.383], [5.993, 8.475, 19.383], [5.993, 9.888, 17.385], [3.995, 5.65, 21.38], [3.995, 7.062, 23.378], [5.993, 8.475, 23.378], [5.993, 9.888, 21.38], [3.995, 5.65, 25.376], [3.995, 7.062, 27.373], [5.993, 8.475, 27.373], [5.993, 9.888, 25.376], [3.995, 5.65, 29.371], [3.995, 7.062, 31.368], [5.993, 8.475, 31.368], [5.993, 9.888, 29.371]]}, "superlattice_after_relaxing": {"cell_A": [[7.99, 0.0, 0.0], [0.0, 11.3, 0.0], [0.0, 0.0, 32.367]], "symbols": ["Zn", "Se", "Zn", "Se", "Zn", "Se", "Zn", "Se", "Zn", "Se", "Zn", "Se", "Zn", "Se", "Zn", "Te", "Zn", "Se", "Zn", "Se", "Zn", "Se", "Zn", "Te", "Zn", "Se", "Zn", "Se", "Zn", "Se", "Zn", "Te", "Zn", "Se", "Zn", "Se", "Zn", "Se", "Zn", "Se", "Zn", "Se", "Zn", "Se", "Zn", "Se", "Zn", "Te", "Zn", "Se", "Zn", "Se", "Zn", "Se", "Zn", "Te", "Zn", "Se", "Zn", "Se", "Zn", "Se", "Zn", "Te", "Ge", "Ge", "Ge", "Ge", "Ge", "Ge", "Ge", "Ge", "Ge", "Ge", "Ge", "Ge", "Ge", "Ge", "Ge", "Ge", "Ge", "Ge", "Ge", "Ge", "Ge", "Ge", "Ge", "Ge", "Ge", "Ge", "Ge", "Ge", "Ge", "Ge", "Ge", "Ge", "Ge", "Ge", "Ge", "Ge", "Ge", "Ge", "Ge", "Ge", "Ge", "Ge", "Ge", "Ge", "Ge", "Ge", "Ge", "Ge", "Ge", "Ge", "Ge", "Ge", "Ge", "Ge", "Ge", "Ge", "Ge", "Ge", "Ge", "Ge", "Ge", "Ge", "Ge", "Ge"], "positions_A": [[0.005, 11.264, 0.973], [0.022, 1.292, 3.052], [1.997, 2.723, 3.065], [1.997, 4.136, 1.039], [-0.002, 0.045, 5.138], [0.019, 1.292, 7.229], [1.997, 2.726, 7.169], [1.997, 4.089, 5.118], [0.005, 5.606, 0.949], [0.018, 6.867, 3.056], [1.997, 8.272, 2.942], [1.997, 9.783, 1.01], [0.085, 5.595, 5.141], [0.013, 6.888, 7.22], [1.997, 8.296, 7.24], [1.997, 9.737, 5.086], [3.989, 11.264, 0.972], [3.972, 1.292, 3.052], [5.992, 2.633, 2.94], [5.992, 4.137, 1.0], [3.996, 0.045, 5.138], [3.976, 1.292, 7.229], [5.993, 2.648, 7.245], [5.992, 4.082, 5.091], [3.988, 5.606, 0.949], [3.976, 6.867, 3.056], [5.992, 8.238, 2.97], [5.992, 9.776, 1.042], [3.909, 5.595, 5.141], [3.982, 6.888, 7.22], [5.993, 8.279, 7.236], [5.992, 9.735, 5.092], [0.014, 11.148, 9.215], [0.02, 1.291, 11.201], [1.998, 2.727, 11.212], [1.998, 4.088, 9.192], [-0.0, 0.027, 13.292], [0.019, 1.357, 15.371], [1.998, 2.869, 15.411], [1.998, 4.086, 13.254], [0.009, 5.479, 9.214], [0.013, 6.889, 11.207], [1.998, 8.295, 11.126], [1.998, 9.74, 9.186], [0.085, 5.581, 13.286], [0.016, 6.943, 15.369], [1.998, 8.411, 15.526], [1.998, 9.725, 13.279], [3.981, 11.148, 9.215], [3.976, 1.291, 11.201], [5.993, 2.649, 11.125], [5.993, 4.098, 9.188], [3.997, 0.027, 13.292], [3.978, 1.358, 15.371], [5.994, 2.771, 15.528], [5.993, 4.074, 13.278], [3.987, 5.479, 9.214], [3.983, 6.889, 11.207], [5.993, 8.279, 11.131], [5.993, 9.746, 9.186], [3.911, 5.581, 13.286], [3.981, 6.943, 15.369], [5.993, 8.389, 15.507], [5.993, 9.725, 13.272], [7.994, 0.02, 17.481], [7.988, 1.57, 19.384], [1.998, 2.977, 19.396], [1.998, 4.282, 17.334], [7.991, 0.142, 21.382], [7.991, 1.558, 23.38], [1.998, 2.971, 23.4], [1.998, 4.378, 21.398], [7.991, 0.142, 25.375], [7.991, 1.552, 27.371], [1.997, 2.965, 27.397], [1.998, 4.381, 25.399], [7.992, 0.157, 29.374], [7.986, 1.439, 31.451], [1.997, 2.829, 31.285], [1.997, 4.394, 29.393], [7.992, 5.666, 17.504], [7.988, 7.236, 19.389], [1.998, 8.642, 19.425], [1.998, 9.925, 17.356], [7.99, 5.792, 21.377], [7.991, 7.204, 23.379], [1.998, 8.616, 23.41], [1.998, 10.031, 21.423], [7.99, 5.791, 25.375], [7.991, 7.2, 27.371], [1.997, 8.612, 27.393], [1.998, 10.03, 25.401], [7.989, 5.806, 29.376], [7.988, 7.099, 31.446], [1.997, 8.487, 31.261], [1.997, 10.047, 29.377], [3.992, 0.02, 17.481], [3.998, 1.57, 19.384], [5.993, 2.984, 19.426], [5.993, 4.277, 17.367], [3.995, 0.142, 21.382], [3.995, 1.558, 23.38], [5.993, 2.968, 23.41], [5.993, 4.38, 21.421], [3.994, 0.142, 25.375], [3.994, 1.552, 27.371], [5.993, 2.962, 27.392], [5.993, 4.38, 25.401], [3.993, 0.157, 29.374], [3.999, 1.439, 31.451], [5.992, 2.835, 31.262], [5.992, 4.395, 29.378], [3.995, 5.666, 17.504], [3.998, 7.236, 19.389], [5.993, 8.652, 19.415], [5.993, 9.924, 17.334], [3.996, 5.792, 21.377], [3.994, 7.204, 23.379], [5.993, 8.615, 23.408], [5.993, 10.033, 21.42], [3.995, 5.791, 25.375], [3.995, 7.2, 27.371], [5.993, 8.612, 27.397], [5.993, 10.03, 25.401], [3.995, 5.806, 29.376], [3.997, 7.099, 31.446], [5.992, 8.497, 31.275], [5.992, 10.05, 29.383]]}, "run_times": ["r²SCAN+rVV10 relaxation of a strained layer in VASP, 2 runs (4 to 32 atoms): 65 to 1,204 s each on 16 vCPUs (AMD EPYC, Intel Xeon).", "r²SCAN and HSE06 levels of a strained layer in VASP, 2 runs (4 to 32 atoms): 246 to 1,413 s each on 16 vCPUs (AMD EPYC, Intel Xeon).", "r²SCAN levels of a strained layer, without and with spin–orbit coupling, in VASP, 2 runs (4 to 32 atoms): 62 to 681 s each on 16 vCPUs (Intel Xeon).", "r²SCAN relaxation of the superlattice in VASP (128 atoms): 5,152 s on 60 vCPUs (Intel Xeon)."]}